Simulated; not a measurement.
{"formula": "IrCu2Zn6", "space_group": "P-3m1", "property": "Bader charges", "method": {"name": "r²SCAN, with Bader's analysis of the density", "program": "our DFT code", "known_error": "In our tests on over 100 crystals, our DFT code's and VASP's mean charges of an element differed by 0.01 e in the median, and by about 0.3 e at most, in perchlorates, where our DFT code's match a calculation with all the electrons."}, "notes": ["Sites are numbered by element in the order of the structure's list, and are given only where an element's atoms differ by 0.05 e or more.", "A Bader charge is not an oxidation state: in a salt it's usually smaller, and in an alloy it also counts how the atoms share the space.", "Our own script averages the atoms' charges, and gives any maximum of the density on a bond between two like atoms of a non-metal or metalloid to those atoms.", "Electrons between the atoms, as in an electride, count as an atom's unless the density has a maximum there.", "The values leave out spin–orbit coupling."], "values": {"mean_charges_e": {"Ir": -1.02, "Cu": -0.03, "Zn": 0.18}, "charges_of_unlike_sites_e": {"Zn1": 0.19, "Zn2": -0.03, "Zn3": 0.38}, "mean_basin_volumes_Å3": {"Ir": 19.2, "Cu": 12.4, "Zn": 12.6}}, "structure": {"cell": {"a": 4.184, "c": 7.889}, "sites": [["Ir", "1a", 0, 0, 0], ["Cu", "2d", "1/3", "2/3", 0.2051], ["Zn", "2c", 0, 0, 0.3271], ["Zn", "2d", "1/3", "2/3", 0.5351], ["Zn", "2d", "1/3", "2/3", 0.8807]], "relaxed_in": "r²SCAN", "starting_structure": "a calculated one from the Alexandria database"}, "ground_state": {"method": "r²SCAN", "program": "our DFT code", "energy_above_hull_meV_per_atom": 89, "magnetic_order": "none"}, "run_times": {"this_property": ["Our DFT code, r²SCAN single point with Bader charges (9 atoms, 972 k-points): 33 s on 4 vCPUs (AMD EPYC)."]}}